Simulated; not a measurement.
{"formula": "K3AlAs2", "space_group": "P-1", "property": "point defect", "of": {"defect": "As on Al's site", "site": ["Al", "2i", 0.4287, 0.2815, 0.0771]}, "method": {"name": "HSE06 supercell at one k-point, with the atoms held where r²SCAN+rVV10 left them after a search in PBEsol, and corrected for its size", "program": "VASP 6.6.1, with our DFT code for the band gap and the permittivities, and pydefect 0.10.1 for the correction"}, "notes": ["Charges from +2 to −2 were calculated, in a supercell of 96 atoms whose images lie 12.6 Å apart. There, at one mean-value k-point, away from Γ, VASP relaxed 21 defect structures with PBEsol, and then, with r²SCAN+rVV10, the best at each charge that the defect held. A relaxation stops, often at its first step in the second functional, once it is predicted to gain under 4 meV more in the first or 8 meV in the second, and that gain is counted. One that runs out of steps may have up to 50 meV left. The size correction (after Kumagai and Oba) uses a static permittivity of 9.0 to 13.5 by axis. Of three sites it is on the one that is lowest at a charge of +2, by 0.01 and 0.04 eV in PBEsol. Its other charges were started only there, and on another site its levels may differ. Of the four sites that Al has, only three were calculated.", "Only the nearest neighbours are listed, so longer bonds may be left out."], "caution": "Some of these results are doubtful; see the notes after them.", "values": {"host_band_gap_eV": 1.16, "stable_charges": [0], "further_charges_may_be_stable": true, "transition_levels": []}, "structure": {"cell": {"a": 8.983, "b": 12.05, "c": 15.443, "alpha": 96.96, "beta": 106.77, "gamma": 108}, "sites": [["K", "2i", 0.0122, 0.2611, 0.317], ["K", "2i", 0.0182, 0.101, 0.6941], ["K", "2i", 0.0698, 0.3923, 0.5897], ["K", "2i", 0.1531, 0.5812, 0.9757], ["K", "2i", 0.1701, 0.0747, 0.1562], ["K", "2i", 0.2157, 0.5809, 0.257], ["K", "2i", 0.3061, 0.8743, 0.9796], ["K", "2i", 0.3323, 0.7443, 0.6179], ["K", "2i", 0.3847, 0.3994, 0.8519], ["K", "2i", 0.3994, 0.8793, 0.4155], ["K", "2i", 0.4198, 0.0698, 0.7543], ["K", "2i", 0.4643, 0.4178, 0.3086], ["Al", "2i", 0.0867, 0.2318, 0.9468], ["Al", "2i", 0.1683, 0.1109, 0.5098], ["Al", "2i", 0.4173, 0.3559, 0.5088], ["Al", "2i", 0.4287, 0.2815, 0.0771], ["As", "2i", 0.1337, 0.9061, 0.54], ["As", "2i", 0.172, 0.7942, 0.1586], ["As", "2i", 0.2269, 0.373, 0.0948], ["As", "2i", 0.2775, 0.1284, 0.9315], ["As", "2i", 0.2852, 0.5112, 0.4614], ["As", "2i", 0.3023, 0.6635, 0.8147], ["As", "2i", 0.3071, 0.1582, 0.3916], ["As", "2i", 0.3661, 0.2797, 0.646]], "relaxed_in": "r²SCAN+rVV10", "starting_structure": "a measured one from the Crystallography Open Database"}, "ground_state": {"method": "r²SCAN+rVV10", "program": "our DFT code", "energy_above_hull_meV_per_atom": 0, "magnetic_order": "none"}, "notes_on_the_results": {"notes": ["VASP then ran HSE06 on three of the defect's structures and on the perfect cell, with the atoms held. Those are the states that were stable in r²SCAN or might become so, and the hybrid hasn't tested any other charge. The valence-band top is the perfect cell's highest level, moved by r²SCAN's step from its k-point to the true top, and the gap of 1.2 eV is HSE06's by our DFT code.", "The defect is neutral at every Fermi level, with no level found in the gap. No positive state was found to be stable in the gap. No negative state was found to be stable in the gap (though the crossing (0/−2) lies only 0.02 eV inside the conduction band).", "Counting from the valence-band top, the study from r²SCAN+rVV10's energies, in the same gap, has (0/−2) at 1.09 eV.", "At a charge of 0, it has 3 As at 2.39 to 2.56 Å, where Al had 3 As at 2.34 to 2.45 Å, and lies 0.7 Å off the site.", "The study in r²SCAN has this doubt. By a count of its electrons it could be a donor, but no run at a positive charge gave a state that is counted. r²SCAN's valence band lies above HSE06's, and may cover a donor level. So any level near that band may be wrong, and a positive charge may be stable.", "Another form of this crystal is 3 meV per atom lower, so this one may be unstable to a distortion that this supercell can't hold.", "The remaining notes are on the crystal's structure and ground state.", "At its size, the gap in r²SCAN+rVV10 is typically 20 to 40% too narrow, by our tests, and can be under half the real one."], "on_the_method": {"known_error": "This sort of defect wasn't checked systematically, but donors' levels deeper than 0.1 eV were 0.3 eV from measured ones on average, and anion vacancies' 0.5 eV."}}, "run_times": {"this_property": ["Our DFT code, r²SCAN single point, 2 runs (48 atoms): 19 s (8 k-points) and 29 s (30 k-points) on 16 vCPUs.", "Our DFT code, r²SCAN single point with band energies, 3 runs (48 atoms, 18 k-points): from 20 s (bands at 7 k-points) to 2.4 min (bands at 94 k-points) on 16 vCPUs, summing to 3.6 min.", "Our DFT code, HSE06 single point (48 atoms, 4 k-points): 14 min on 32 vCPUs (Intel Xeon).", "Our DFT code, r²SCAN DFPT Γ-point phonons, permittivity and Born charges with their ground state (48 atoms, 18 k-points, further k-points of its own for the field's response): 93 min on 16 vCPUs (Intel Xeon).", "pydefect, finite-size charge corrections, 19 runs: 2 to 3 s each on 4 vCPUs (AMD EPYC), summing to 44 s.", "Its runs, timed or not, include those on the perfect crystal, and the semilocal search for the defect's structures."]}}